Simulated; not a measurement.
{"formula": "Ba4GdIr3O12", "space_group": "C2/m", "property": "relaxed structure and formation energy", "method": {"name": "r²SCAN", "program": "Our DFT code, and our DFT code for spin–orbit coupling, in r²SCAN's locally collinear form", "known_error": "On oxides and halides in our tests, it missed measured formation enthalpies by 0.07 eV per atom and volumes by 1% on average. Its competing phases and elements may have used any of our builds. Put on one zero, their energies agreed within 0.13 meV per atom in nine of ten, but about one magnetic run in fifty ended in another state."}, "notes": ["A learned potential took the relaxation's first steps, and DFT finished it. No distortion of lower symmetry was looked for, except any that an order of spins or orbitals brings, so the crystal may be unstable against one.", "The hull is built from a list of measured and predicted phases of these elements, in the same method. Most of those were relaxed by a learned potential and then loosely by DFT, which in a few left the potential's cell as it was.", "In our tests the cohesive energies of 22 transition metals missed by 0.4 eV per atom on average, and a compound carries its elements' errors in proportion.", "The states at the Fermi level are averaged over about 0.1 eV.", "A label such as Ba1 counts that element's sites, in the structure's order.", "The formation energy is relative to bcc Ba, ferromagnetic hcp Gd, fcc Ir and O₂ molecules.", "Our list of phases has no other structure of this formula, so none was compared.", "Without a U, r²SCAN can turn an insulating oxide or halide with moments into a metal.", "The magnetic orders were compared without spin–orbit coupling, which is strong on Ir, and can change which is lowest.", "r²SCAN can give a metal moments that are too large, or that the real one lacks, and can choose the wrong order."], "values": {"formation_energy_eV_per_atom": -2.214, "energy_above_hull_meV_per_atom": 0, "cohesive_energy_eV_per_atom": 5.6, "band_gap_eV": 0.0, "states_at_fermi_level_per_eV_per_atom": 0.26, "unenhanced_sommerfeld_coefficient_mJ_per_K2_per_mol_of_atoms": 0.61, "density_g_per_cm3": 8.28, "volume_Å3_per_atom": 14.8, "magnetic_order": "antiferromagnetic", "kind_of_order_is_decided_in_this_method": null, "net_moment_μB_per_formula_unit": 0.0, "formation_energy_with_spin_orbit_eV_per_atom": -2.23, "band_gap_with_spin_orbit_eV": 0.0, "states_at_fermi_level_with_spin_orbit_per_eV_per_atom": null, "dimensions_of_bonding": 3, "is_polar": false, "nearest_neighbours_Å": {"Ir–O": 1.93, "Gd–O": 2.23, "Ba–O": 2.78}, "neighbours": {"Ba1 and Ba2": "12 O at 2.78 to 3.40 Å", "Gd": "6 O (4 at 2.23 and 2 at 2.24 Å) [GdO₆ octahedron]", "Ir1": "6 O (2 at 2.02 and 4 at 2.03 Å) and 2 Ir at 2.53 Å [IrO₆ octahedron, angles 86 to 94°]", "Ir2": "6 O at 1.93 to 2.06 Å and 1 Ir at 2.53 Å [IrO₆ octahedron, angles 85 to 93°]", "O1": "1 Ir at 1.93 Å, 1 Gd at 2.24 Å and 4 Ba (1 at 2.94, 2 at 2.99 and 1 at 3.40 Å)", "O2 and O4": "2 Ir at 2.02 to 2.06 Å (76 to 77° apart) and 4 Ba at 2.78 to 3.05 Å", "O3": "1 Ir at 1.95 Å, 1 Gd at 2.23 Å and 4 Ba at 2.85 to 3.25 Å"}, "shortest_distances_of_other_pairs_Å": {"Ba–Ir": 3.52, "Ba–Gd": 3.69}, "lowest_mixture_of_other_formulas": [{"formula": "Ba3GdIr2O9", "space_group": "P6_3/mmc", "share_of_atoms": 0.75, "formation_energy_eV_per_atom": -2.339, "structure_is_by_analogy": true}, {"formula": "BaIrO3", "space_group": "Pnma", "share_of_atoms": 0.25, "formation_energy_eV_per_atom": -1.826, "structure_is_from": "our own calculations"}], "energy_above_that_mixture_meV_per_atom": -3}, "structure": {"cell": {"a": 10.185, "b": 5.927, "c": 10.513, "beta": 111.17}, "sites": [["Ba", "4i", 0.1284, 0, 0.3881], ["Ba", "4i", 0.2806, 0, 0.8553], ["Gd", "2a", 0, 0, 0], ["Ir", "2d", 0, 0.5, 0.5], ["Ir", "4i", 0.4243, 0, 0.2432], ["O", "4i", 0.233, 0, 0.1152], ["O", "4i", 0.3776, 0, 0.6145], ["O", "8j", 0.026, 0.2631, 0.8598], ["O", "8j", 0.1168, 0.2633, 0.6326]], "relaxed_in": "r²SCAN", "before_relaxation": {"source": "a guess, made by putting other elements into another crystal's structure, and relaxing or resizing it with learned potentials", "space_group": "C2/m", "cell": {"a": 10.237, "b": 5.902, "c": 10.561, "beta": 111.8}, "sites": [["Ba", "4i", 0.1291, 0, 0.3884], ["Ba", "4i", 0.2796, 0, 0.857], ["Gd", "2a", 0, 0, 0], ["Ir", "2d", 0, 0.5, 0.5], ["Ir", "4i", 0.4255, 0, 0.2438], ["O", "4i", 0.2325, 0, 0.1124], ["O", "4i", 0.3742, 0, 0.611], ["O", "8j", 0.023, 0.263, 0.8583], ["O", "8j", 0.1195, 0.2636, 0.6343]]}}, "notes_on_the_results": {"notes": ["The values with spin–orbit coupling rest on a further run, with no atom moved and the spins started along c. All the others leave it out. In our tests on six compounds, our DFT code and VASP differed by 0.01 eV per atom on average in the coupling's effect on the formation energy. The states vary steeply with energy near the Fermi level, so their average can be far from the density at that level itself.", "Through its 12 O, Ba1 shares faces with 7 Ba, 1 Gd and 6 Ir, and corners with 9 Ba and 3 Ir. Through its 12 O, Ba2 shares faces with 7 Ba, 3 Gd and 4 Ir, and corners with 9 Ba and 3 Ir. Through its 6 O, Gd shares faces with 8 Ba, and corners with 6 Ir. Through its 6 O, Ir1 shares faces with 6 Ba and 2 Ir, and corners with 6 Ba. Through its 6 O, Ir2 shares faces with 7 Ba and 1 Ir, and corners with 3 Ba and 3 Gd.", "The BaIrO₃ in the mixture lies 11 meV per atom below a measured form, which is in space group C2/m (COD 4124001).", "The relaxed crystal is itself among the listed phases, one built by analogy with a form of Ba₄NdIr₃O₁₂.", "The spins' common axis was held where it started, and another may be lower in energy.", "With spin–orbit coupling, Ir's spin density can point many ways within each atom, and r²SCAN has no unique form for that. The run with it takes the locally collinear form, which follows the spin's direction at each point. The gap and Ir's spin can depend strongly on that choice, and on the code. The projected form, which is our DFT code's default and takes only the spin along one axis, tends to give narrower gaps, and the multicollinear form wider ones. None is known to be the most accurate. We haven't tested this form's energies or densities of states against another code."]}, "run_times": {"relaxation_and_ground_state": ["The learned potential PET-OMat, first guess at the structure, which DFT may not use (20 atoms): 9 s on 4 vCPUs (Intel Xeon).", "Our DFT code, r²SCAN single point (20 atoms, 32 k-points, spin-polarised): 26 s on 4 vCPUs (Intel Xeon).", "Our DFT code, r²SCAN single point, 18 runs (spin-polarised): from 10 s (20 atoms, 108 k-points, light settings) to 75 s (20 atoms, 400 k-points) on 16 vCPUs, summing to 9.6 min.", "Our DFT code, r²SCAN relaxation, 3 runs (spin-polarised): from 69 s (20 atoms, 147 k-points, 11 steps) to 3.0 min (40 atoms, 100 k-points, 5 steps) on 16 vCPUs (Intel Xeon), summing to 6.8 min.", "Our DFT code, r²SCAN single point with band energies (40 atoms, 200 k-points, bands at 136 k-points, spin-polarised): 2.0 min on 16 vCPUs (AMD EPYC).", "Our DFT code, r²SCAN single point (40 atoms, 36 k-points, with the density of states on a finer mesh, spin-polarised): 3.3 min on 16 vCPUs (Intel Xeon).", "Our DFT code, r²SCAN+SOC single point (40 atoms, 36 k-points, with the density of states on a finer mesh): 32 min on 16 vCPUs (Intel Xeon).", "Together these used 14 vCPU-hours."]}}